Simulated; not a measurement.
{"formula": "Y5NiIr4", "space_group": "P4/mmm", "property": "orbital make-up of the electronic states", "method": {"name": "r²SCAN, with Löwdin's projections of the states", "program": "our DFT code", "known_error": "In our tests on 61 crystals, our DFT code and VASP agreed within 0.05 eV on a centre and 1 point on a share nine times in ten, but another choice of orbitals often changes a share by 10 to 60% of itself, and typically moves a centre by 0.1 eV, or by 0.3 for an early metal's d and 0.7 for a metal's p."}, "notes": ["Our DFT code projects the states on free atoms' orbitals, made orthogonal by Löwdin's method, and our own script averages over energy, so counts and shares are approximate.", "A shell's centre is the mean energy of the middle 80% of its filled states, over all its element's atoms, and its marks are the means around their 10% and 90% points. Its count includes its share of the bonds, so a formally empty shell has one too.", "Energies are from the Fermi level, and states are counted down to −12 eV, or −17 for Y 4d. A shell may have gaps between its marks, so its centre is a mean and needn't be a level. Weight in a distant band can pull a mark far out, and the centre too.", "Densities of states are of both spins, and are converged to about 5%, except beside narrow peaks and in dips. Those at the Fermi level are averaged over about 0.1 eV, so beside a steep edge they take in its tail.", "The rest of the states lies in shells that aren't named, such as most elements' outer s, or in no orbital, as between the atoms. Most metals' empty p shells aren't projected on, so their neighbours' counts and shares take in part of that weight.", "The d shell of Y is wide enough to take in part of the neighbours' states, so its weight in the filled states and at the Fermi level can be too high.", "These states are calculated without spin–orbit coupling, which would split Ir 5d."], "structure": {"cell": {"a": 3.363, "c": 17.495}, "sites": [["Y", "1a", 0, 0, 0], ["Y", "2g", 0, 0, 0.2008], ["Y", "2g", 0, 0, 0.4012], ["Ni", "1d", 0.5, 0.5, 0.5], ["Ir", "2h", 0.5, 0.5, 0.1008], ["Ir", "2h", 0.5, 0.5, 0.303]], "relaxed_in": "r²SCAN", "starting_structure": "a calculated one from the Alexandria database"}, "values": {"filled_shells": {"Y 4d": {"electrons_per_atom": 2.1, "centre_eV": -2.75, "lower_mark_eV": -4.4, "upper_mark_eV": -0.9}, "Ni 3d": {"electrons_per_atom": 8.9, "centre_eV": -1.71, "lower_mark_eV": -2.4, "upper_mark_eV": -1.0}, "Ir 5d": {"electrons_per_atom": 8.1, "centre_eV": -2.59, "lower_mark_eV": -3.8, "upper_mark_eV": -1.4}}, "states_at_the_fermi_level_per_eV_per_atom": 0.44, "mean_states_per_eV_per_atom_in_ranges_from_the_fermi_level": {"−1.5 to 0 eV": 0.59, "−0.3 to 0 eV": 0.37, "0 to 0.3 eV": 0.45, "0 to 1.5 eV": 0.6}, "shares_at_the_fermi_level_percent": {"Ir 5d": 37, "Y 4d": 31, "Ni 3d": 12, "the rest": 20}, "states_at_the_fermi_level_per_eV_per_atom_of_its_element": {"Y 4d": 0.27, "Ni 3d": 0.54, "Ir 5d": 0.41}}, "ground_state": {"method": "r²SCAN", "program": "our DFT code", "energy_above_hull_meV_per_atom": 45, "magnetic_order": "none"}, "notes_on_the_results": {"notes": ["Within 1.5 eV of the Fermi level the density of states, per eV and atom and averaged over about 0.1 eV, is highest (1.94) at the lower end of that range. Within 1.5 eV of the Fermi level it is lowest (0.32) at −0.40 eV."]}, "run_times": {"this_property": ["Our DFT code, r²SCAN single point with density of states (10 atoms, 363 k-points, 1,600-point k-mesh for the density of states): 21 s on 16 vCPUs (AMD EPYC)."]}}